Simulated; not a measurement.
{"formula": "HoPO4", "space_group": "I4_1/amd", "property": "the optical frequencies, with the atoms that move in each", "method": {"name": "lattice dynamics at Γ, starting from the crystal as relaxed in r²SCANh", "program": "our DFT code", "run_in": "r²SCANh", "as_run": ["Our DFT code calculated the vibrations at Γ by perturbation theory in r²SCANh, for the relaxed crystal."], "in_general": "The harmonic frequencies at the zone centre of the primitive cell are calculated in the ground state's own method and magnetic order, for a metal or an insulator. They leave out the longitudinal shift, anharmonicity and the rest of the zone, so they can't show that a crystal is stable. Against 15 or more crystals' measurements, r²SCAN's and HSE06's highest frequency was typically 2 or 3% off, more if soft. Our DFT code gives the force constants, or VASP the forces on displaced atoms, from which our own scripts take them. The scripts impose the crystal's symmetry and the acoustic sum rule, and find the modes.", "caveats": ["Our PAW files hold the 4f electrons of Ho in the core, as those of a trivalent ion, so its 4f moments and levels are left out unless a method treats that shell by name."]}, "notes": ["Our DFT code calculated the vibrations at Γ by perturbation theory in r²SCANh, for the relaxed crystal."], "values": {"lowest_optical_vibration_at_Γ_in_cm⁻¹": 120, "highest_vibration_at_Γ_without_the_longitudinal_shift_in_cm⁻¹": 1080}, "structure": {"origin_choice": 2, "cell": {"a": 6.847, "c": 5.983}, "sites": [["Ho", "4a", 0, 0.75, 0.125], ["P", "4b", 0, 0.25, 0.375], ["O", "16h", 0, 0.0748, 0.2148]], "relaxed_in": "r²SCANh", "starting_structure": "a measured one from the Crystallography Open Database"}, "notes_on_the_results": {"notes": ["Optical vibrations at Γ in cm⁻¹, each with the element that has the largest share of its kinetic energy: 120 (100% O), 135 (×2, 76% Ho), 144 (94% Ho), 188 (×2, 74% O), 204 (×2, 49% O), 238 (100% O), 272 (54% O), 302 (×2, 73% O), 310 (66% O), 333 (100% O), 342 (×2, 96% O), 423 (100% O), 492 (100% O), 522 (×2, 72% O), 565 (100% O), 583 (×2, 78% O), 639 (66% O), 663 (71% O), 1002 (100% O), 1008 (×2, 59% O), 1017 (100% O), 1038 (×2, 59% O), 1079 (55% O), 1080 (60% O). In a polar crystal these are the transverse frequencies.", "Each element's frequency in cm⁻¹, if one of its atoms moved in every primitive cell, all in step, with the other atoms held, as a root mean square over sites and directions: Ho 157, P 748 and O 607. The root mean square of all the frequencies at Γ, with the three acoustic ones as zero, is 586 cm⁻¹."]}, "run_times": {"this_calculation": ["Our DFT code, r²SCANh DFPT Γ-point phonons with their ground state (12 atoms, 4×4×4 k-mesh): 5.0 min on 16 vCPUs (AMD EPYC)."]}}